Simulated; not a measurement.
{"material": "amorphous SiO₂/largely crystalline HfO₂ with an oxide layer of 75% Zr and 25% Sc", "family": "dipole layers between amorphous silica and largely crystalline hafnia", "design": {"dopant": "Zr", "codopant": "Sc", "share": 25}, "added_cations_1e14_per_cm2": {"Sc": 1.81, "Zr": 5.44}, "method": "Learned potentials made this structure. NEP89 quenched the two films, and PET-MAD relaxed them, and then, with every mass set to 25 u, melted the middle of the stack at 5000 K, held it at 3200 K for 4.5 ps, cooled it to 1400 K in 9 ps and then to 100 K, and relaxed it. r²SCAN at 500 eV (PAW, Γ point, dipole correction) then relaxed it for up to 12 steps, towards 0.12 eV/Å. Atoms tagged 0 stayed where the potentials put them, and those tagged 2 moved as one body. The undoped stacks' and crystalline oxides' values were calculated beforehand in the DFT code, with the same PAW files. A threshold shift is the vacuum step of a blank, which is the same stack with a layer of HfO₂, less this stack's.", "check_against_measurements": "This method missed its check: for six elements, differences between mean shifts were 0.32 V off, where 0.25 was allowed and predicting no change gives 0.44. That supports a large change's direction, and not its size. The other quantities are unchecked. Measured with Sc alone, in other stacks: −0.05 V for a whole film of its oxide, with fixed charge taken out (Adachi et al., ECS Transactions 11(4), 157, 2007). No measured shift was compared for Zr.", "limits": "There is no silicon channel, gate metal or fixed charge, and the layer was put at the interface by hand. The potentials have no explicit long-range electrostatics. PET-MAD's energies favour large dipoles more than r²SCAN's do, so it probably exaggerates differences between layers. The slab's free faces can set its gap. The melt's height is fixed by an assumed volume for each oxide, which the added thickness mostly repeats.", "note": "This is one small glass. Its step scatters from glass to glass by 0.6 to 1.2 V, depending on the layer, so only the mean of many is a prediction. A state's shares are as the DFT code divides it among the atoms, and another division would give other shares.", "zero_of_the_shifts": "The blank only adds HfO₂ to HfO₂, which should shift nothing, yet its vacuum step lies 0.26 ± 0.05 V from that of the stack with no layer, for an unknown cause. So the zero of these shifts is unsure by about that much, and those from the blank were mostly more negative than the measured ones. This layer's mean shift is negative from the blank and positive from the stack with no layer, so the calculation doesn't show which way it moves a threshold.", "threshold_shift_of_all_cells_V": {"mean": -0.095, "standard_error": 0.066, "cells": 127, "mean_from_the_stack_with_no_layer": 0.167}, "r2SCAN": {"vacuum_step_hafnia_less_silica_eV": -1.699, "slab_gap_eV": 3.952, "highest_filled_state_shares": {"Si": 0.0, "O": 0.94, "Hf": 0.05, "Zr": 0.01, "Sc": 0.0}, "lowest_empty_state_shares": {"Si": 0.0, "O": 0.42, "Hf": 0.56, "Zr": 0.0, "Sc": 0.02}, "threshold_shift_V": 0.738, "largest_force_left_eV_per_angstrom": 0.074, "dopants": {"Sc": {"effective_coordination_number": 5.06, "oxygen_bond_angstrom": 2.115, "share_of_its_oxygens_on_Si": 0.27, "share_of_its_oxygens_on_Hf": 0.64}, "Zr": {"effective_coordination_number": 4.94, "oxygen_bond_angstrom": 2.062, "share_of_its_oxygens_on_Si": 0.36, "share_of_its_oxygens_on_Hf": 0.52}}, "Si_O_Si_bridges": 43, "oxygens_on_one_Si": 10, "O_O_bonds": 0}, "structure_from_the_learned_potentials": {"cell_angstrom": [10.5, 10.5, 29.0], "elements": "Si O Si O O Si Si O Si O O O O Si O Si O O O O Si O Si O O Si Si Si O O O O Si O O Si O O O Si O O O Si O Si O O O O O O O Si Si O O O O O O O Si Si Si O Si O O Si O O Hf Hf Hf Hf Hf O O O Hf Hf O Hf Hf O O O O O O Hf O O O O O O Hf Hf O Hf O O O O O O Hf O O O Hf O Hf O Hf Hf O O O O O Hf O Hf O O O O O Hf Hf O Hf Hf O O O O O O O O O O O O O O O Zr Zr O Zr O O O O Sc Zr Zr Sc O O O Zr", "tags": "11110010100100000000010111100001010100101010001010110011000111111111001122212222211122112112121211111212111212122212112122121212122112212111212211111111111111111111111", "positions_angstrom": [[7.158, 4.771, 9.176], [4.778, 3.532, 12.613], [1.693, 1.694, 13.631], [1.327, 0.312, 14.418], [0.617, 8.298, 5.853], [5.634, 7.336, 8.533], [5.614, 4.439, 11.595], [6.863, 6.361, 8.983], [9.85, 3.841, 14.079], [8.092, 10.269, 7.929], [0.619, 5.64, 5.989], [4.761, 7.847, 9.793], [3.835, 1.949, 5.363], [0.667, 4.243, 6.819], [4.625, 6.351, 7.707], [8.202, 0.136, 6.335], [4.425, 3.103, 7.604], [7.179, 9.641, 5.523], [0.771, 4.534, 8.417], [8.822, 2.155, 8.563], [4.677, 1.736, 8.442], [5.93, 4.054, 10.028], [8.435, 2.931, 7.196], [2.201, 10.169, 10.134], [7.111, 4.625, 12.258], [3.889, 6.933, 10.816], [3.069, 0.817, 10.902], [1.352, 7.004, 6.449], [7.817, 1.752, 6.212], [5.42, 7.312, 5.361], [9.778, 3.491, 6.496], [10.355, 8.724, 10.077], [3.579, 0.453, 6.006], [8.807, 2.433, 11.707], [2.006, 3.444, 6.386], [4.649, 9.302, 12.52], [9.753, 10.49, 5.854], [1.272, 7.04, 8.082], [3.631, 7.989, 12.091], [5.799, 8.831, 5.927], [4.302, 0.076, 11.647], [2.869, 7.014, 5.9], [2.169, 1.524, 12.071], [7.788, 0.97, 8.978], [6.238, 1.427, 8.766], [0.658, 9.84, 6.351], [8.482, 4.533, 10.09], [2.009, 0.063, 5.796], [0.13, 6.18, 10.361], [0.725, 9.852, 7.96], [6.187, 8.874, 12.342], [10.444, 0.818, 10.235], [3.978, 0.544, 7.584], [3.627, 3.347, 6.208], [10.086, 7.512, 11.123], [7.938, 0.413, 10.482], [5.976, 8.555, 7.52], [4.214, 4.76, 5.61], [7.401, 4.099, 7.719], [0.395, 7.857, 12.464], [8.522, 7.269, 11.472], [3.782, 1.811, 9.828], [8.536, 4.027, 11.628], [1.24, 5.915, 9.246], [9.241, 0.886, 11.359], [4.918, 5.9, 11.51], [0.672, 10.016, 9.575], [9.592, 4.654, 12.67], [4.566, 9.791, 5.445], [4.319, 6.324, 6.105], [0.406, 2.665, 13.745], [2.669, 6.13, 10.099], [6.996, 4.343, 22.107], [9.584, 2.59, 23.206], [4.333, 9.592, 23.198], [1.488, 5.858, 15.711], [9.586, 9.59, 23.203], [8.437, 0.843, 23.631], [5.587, 6.091, 21.622], [2.865, 6.092, 21.818], [1.75, 4.343, 22.11], [4.696, 6.254, 19.72], [4.243, 4.26, 19.944], [10.377, 2.712, 19.285], [9.583, 6.089, 23.205], [5.627, 4.346, 23.582], [9.455, 7.288, 19.514], [1.383, 4.208, 19.959], [0.377, 7.845, 23.572], [2.842, 6.064, 18.819], [3.072, 5.428, 14.331], [1.75, 7.843, 22.102], [1.41, 7.939, 19.959], [8.435, 4.343, 23.634], [6.209, 8.626, 15.875], [0.376, 4.338, 23.579], [5.782, 5.834, 18.146], [1.531, 2.154, 18.381], [2.595, 8.163, 17.881], [2.878, 3.741, 18.418], [4.488, 2.835, 17.793], [6.999, 7.838, 22.103], [4.07, 8.28, 19.292], [2.863, 2.595, 21.822], [8.647, 9.368, 18.21], [0.939, 6.861, 17.419], [7.818, 6.888, 17.014], [0.338, 2.585, 21.623], [5.603, 2.781, 19.441], [8.117, 6.089, 21.812], [6.705, 7.495, 19.983], [5.584, 2.601, 21.622], [7.0, 0.843, 22.104], [2.862, 9.593, 21.81], [10.208, 9.241, 19.568], [5.626, 0.844, 23.57], [7.976, 0.781, 18.292], [5.051, 10.062, 19.63], [8.437, 7.836, 23.631], [9.575, 4.669, 18.927], [8.112, 2.594, 21.817], [3.186, 7.846, 23.629], [5.862, 4.386, 15.648], [4.333, 2.594, 23.208], [9.594, 0.801, 19.782], [1.747, 0.842, 22.104], [4.278, 9.436, 14.096], [3.186, 0.841, 23.629], [2.344, 4.359, 16.651], [0.335, 9.594, 21.618], [5.627, 7.843, 23.575], [8.202, 8.882, 16.271], [7.815, 6.094, 19.002], [3.186, 4.346, 23.639], [4.335, 6.093, 23.208], [0.641, 6.067, 19.35], [5.586, 9.588, 21.615], [3.378, 9.844, 16.914], [7.142, 2.64, 17.931], [6.948, 4.428, 20.008], [0.342, 6.088, 21.625], [9.687, 1.771, 17.482], [0.377, 0.838, 23.577], [8.109, 9.59, 21.821], [1.058, 9.692, 18.169], [1.635, 7.77, 14.811], [10.403, 4.98, 15.068], [6.782, 0.911, 20.012], [3.86, 7.158, 16.379], [5.384, 1.746, 15.175], [2.835, 2.346, 14.546], [5.867, 6.507, 16.209], [7.284, 7.412, 13.012], [7.576, 0.475, 16.183], [7.035, 2.616, 15.899], [5.931, 10.392, 17.907], [9.617, 10.484, 12.636], [8.598, 8.178, 14.315], [8.495, 3.212, 14.705], [3.538, 7.434, 14.302], [5.073, 10.335, 16.007], [4.21, 3.727, 14.534], [0.75, 0.621, 16.774], [10.056, 9.669, 15.886], [5.735, 6.662, 14.149], [4.12, 1.177, 19.84], [0.099, 9.182, 13.943]]}, "structure_after_r2SCAN": {"cell_angstrom": [10.5, 10.5, 29.0], "elements": "Si O Si O O Si Si O Si O O O O Si O Si O O O O Si O Si O O Si Si Si O O O O Si O O Si O O O Si O O O Si O Si O O O O O O O Si Si O O O O O O O Si Si Si O Si O O Si O O Hf Hf Hf Hf Hf O O O Hf Hf O Hf Hf O O O O O O Hf O O O O O O Hf Hf O Hf O O O O O O Hf O O O Hf O Hf O Hf Hf O O O O O Hf O Hf O O O O O Hf Hf O Hf Hf O O O O O O O O O O O O O O O Zr Zr O Zr O O O O Sc Zr Zr Sc O O O Zr", "tags": "11110010100100000000010111100001010100101010001010110011000111111111001122212222211122112112121211111212111212122212112122121212122112212111212211111111111111111111111", "positions_angstrom": [[7.169, 4.771, 9.177], [4.812, 3.53, 12.617], [1.78, 1.643, 13.57], [1.397, 0.271, 14.37], [0.617, 8.298, 5.853], [5.634, 7.336, 8.533], [5.638, 4.425, 11.596], [6.863, 6.361, 8.983], [9.959, 3.782, 13.998], [8.092, 10.269, 7.929], [0.619, 5.64, 5.989], [4.757, 7.856, 9.774], [3.835, 1.949, 5.363], [0.667, 4.243, 6.819], [4.625, 6.351, 7.707], [8.202, 0.136, 6.335], [4.425, 3.103, 7.604], [7.179, 9.641, 5.523], [0.771, 4.534, 8.417], [8.822, 2.155, 8.563], [4.677, 1.736, 8.442], [5.963, 4.03, 10.029], [8.435, 2.931, 7.196], [2.232, 10.117, 10.103], [7.15, 4.649, 12.233], [3.909, 6.909, 10.782], [3.12, 0.766, 10.841], [1.352, 7.004, 6.449], [7.817, 1.752, 6.212], [5.42, 7.312, 5.361], [9.778, 3.491, 6.496], [10.366, 8.725, 10.058], [3.579, 0.453, 6.006], [8.853, 2.448, 11.678], [2.006, 3.444, 6.386], [4.748, 9.283, 12.4], [9.753, 10.49, 5.854], [1.272, 7.04, 8.082], [3.678, 7.992, 12.033], [5.799, 8.831, 5.927], [4.405, 0.04, 11.505], [2.869, 7.014, 5.9], [2.246, 1.429, 12.032], [7.788, 0.97, 8.978], [6.238, 1.427, 8.766], [0.658, 9.84, 6.351], [8.51, 4.545, 10.069], [2.009, 0.063, 5.796], [0.162, 6.15, 10.338], [0.725, 9.852, 7.96], [6.271, 8.826, 12.21], [10.487, 0.827, 10.209], [3.978, 0.544, 7.584], [3.627, 3.347, 6.208], [10.118, 7.485, 11.068], [7.974, 0.421, 10.479], [5.976, 8.555, 7.52], [4.214, 4.76, 5.61], [7.401, 4.099, 7.719], [0.454, 7.798, 12.399], [8.558, 7.224, 11.381], [3.766, 1.825, 9.803], [8.573, 4.041, 11.606], [1.267, 5.9, 9.228], [9.288, 0.902, 11.334], [4.949, 5.888, 11.462], [0.694, 10.009, 9.565], [9.639, 4.667, 12.647], [4.566, 9.791, 5.445], [4.319, 6.324, 6.105], [0.505, 2.627, 13.589], [2.695, 6.103, 10.073], [7.269, 4.201, 21.918], [9.857, 2.448, 23.017], [4.606, 9.45, 23.01], [1.678, 5.808, 15.522], [9.859, 9.448, 23.014], [8.71, 0.702, 23.442], [5.86, 5.949, 21.434], [3.138, 5.95, 21.629], [2.023, 4.201, 21.921], [4.93, 6.118, 19.561], [4.471, 4.113, 19.75], [10.65, 2.599, 19.063], [9.856, 5.947, 23.016], [5.9, 4.204, 23.393], [9.682, 7.153, 19.332], [1.645, 4.067, 19.755], [0.65, 7.703, 23.383], [3.075, 5.923, 18.645], [3.142, 5.448, 14.057], [2.023, 7.701, 21.913], [1.648, 7.805, 19.778], [8.708, 4.201, 23.445], [6.338, 8.54, 15.73], [0.649, 4.196, 23.391], [5.984, 5.696, 17.983], [1.788, 2.123, 18.067], [2.795, 8.045, 17.749], [3.146, 3.684, 18.172], [4.712, 2.676, 17.612], [7.272, 7.696, 21.915], [4.312, 8.137, 19.122], [3.136, 2.453, 21.633], [8.816, 9.263, 18.085], [1.173, 6.704, 17.276], [7.979, 6.8, 16.845], [0.611, 2.443, 21.435], [5.823, 2.631, 19.267], [8.39, 5.947, 21.623], [6.951, 7.358, 19.797], [5.857, 2.459, 21.434], [7.273, 0.701, 21.915], [3.136, 9.452, 21.622], [10.41, 9.119, 19.399], [5.899, 0.702, 23.382], [8.227, 0.702, 18.109], [5.307, 9.913, 19.448], [8.71, 7.694, 23.442], [9.821, 4.542, 18.743], [8.385, 2.453, 21.628], [3.459, 7.705, 23.44], [5.975, 4.328, 15.522], [4.606, 2.452, 23.019], [9.864, 0.698, 19.597], [2.02, 0.701, 21.915], [4.403, 9.425, 13.978], [3.459, 0.699, 23.441], [2.86, 4.355, 16.321], [0.608, 9.452, 21.429], [5.9, 7.701, 23.386], [8.328, 8.814, 16.142], [8.046, 5.962, 18.802], [3.459, 4.204, 23.45], [4.608, 5.951, 23.019], [0.87, 5.933, 19.197], [5.859, 9.447, 21.426], [3.533, 9.752, 16.781], [7.355, 2.541, 17.77], [7.183, 4.303, 19.826], [0.615, 5.946, 21.436], [9.935, 1.663, 17.301], [0.65, 0.696, 23.389], [8.382, 9.448, 21.633], [1.246, 9.559, 18.016], [1.757, 7.72, 14.717], [10.597, 4.823, 15.045], [7.037, 0.776, 19.833], [4.005, 7.07, 16.23], [5.501, 1.648, 15.058], [2.916, 2.265, 14.503], [6.015, 6.432, 16.076], [7.347, 7.364, 12.917], [7.782, 0.397, 16.023], [7.123, 2.541, 15.754], [6.144, 10.306, 17.73], [9.683, 10.485, 12.597], [8.699, 8.135, 14.186], [8.608, 3.146, 14.602], [3.672, 7.414, 14.169], [5.209, 10.263, 15.86], [4.206, 3.74, 14.562], [0.983, 0.484, 16.59], [10.215, 9.524, 15.801], [5.805, 6.601, 14.029], [4.36, 1.009, 19.696], [0.17, 9.136, 13.842]]}, "run_times": ["melt and quench of 2 cells with the learned potential PET-MAD, 64 runs (167 atoms): 2,352 to 5,204 s each on 4 vCPUs (AMD EPYC, Intel Xeon).", "r²SCAN relaxation, 128 runs (167 atoms): 99 to 1,208 s each on 16 vCPUs (AMD EPYC, Intel Xeon).", "HSE06 single point, 4 runs (167 atoms): 460 to 646 s each on 16 vCPUs (AMD EPYC)."]}